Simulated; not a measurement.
{"formula": "EuSc2Se4", "space_group": "Pnma", "property": "orbital make-up of the electronic states", "method": {"name": "r²SCAN, with Löwdin's projections of the states", "program": "our DFT code", "known_error": "In our tests on 61 crystals, our DFT code and VASP agreed within 0.05 eV on a centre and 1 point on a share nine times in ten, but another choice of orbitals often changes a share by 10 to 60% of itself, and typically moves a centre by 0.1 eV, or by 0.3 for an early metal's d and 0.7 for a metal's p."}, "notes": ["Our DFT code projects the states on free atoms' orbitals, made orthogonal by Löwdin's method, and our own script averages over energy, so counts and shares are approximate.", "A shell's centre is the mean energy of the middle 80% of its filled states, over all its element's atoms, and its marks are the means around their 10% and 90% points. Its count includes its share of the bonds, so a formally empty shell has one too.", "The shares of the highest filled and the lowest empty state are means over any states that are degenerate with them. Those within 0.3 eV can differ, since a flatter band nearby can outweigh that state.", "The rest of the states lies in shells that aren't named, such as most elements' outer s, or in no orbital, as between the atoms. Most metals' empty p shells aren't projected on, so their neighbours' counts and shares take in part of that weight.", "The d shells of Eu and Sc are wide enough to take in part of the neighbours' states, so their weight in the filled states can be too high.", "These states are calculated without spin–orbit coupling, which would split Eu 4f and Se 4p.", "The remaining notes are on the crystal's structure and ground state.", "r²SCAN can make the volume of a compound of divalent Eu 5% too small.", "r²SCAN puts europium's filled 4f states too high, so the real gap may be much wider than r²SCAN's.", "r²SCAN can choose the wrong magnetic order, or give one to a crystal that really has none."], "caution": "The crystal's structure or ground state is in some doubt; see the notes after the results.", "values": {"filled_shells": {"Eu 5d": {"electrons_per_atom": 1.4, "centre_eV": null, "lower_mark_eV": null, "upper_mark_eV": -2.3}, "Eu 4f": {"electrons_per_atom": 6.9, "centre_eV": -0.07, "lower_mark_eV": -0.1, "upper_mark_eV": 0.0}, "Sc 3d": {"electrons_per_atom": 1.6, "centre_eV": null, "lower_mark_eV": null, "upper_mark_eV": -2.1}, "Se 4p": {"electrons_per_atom": 4.7, "centre_eV": -3.46, "lower_mark_eV": -5.0, "upper_mark_eV": -2.1}}, "shares_within_0.3_eV_of_the_valence_band_top_percent": {"Eu 4f": 97, "Sc 3d": 1, "Se 4p": 1}, "shares_within_0.3_eV_of_the_conduction_band_bottom_percent": {"Sc 3d": 59, "Eu 5d": 17, "Eu 4f": 13, "Se 4p": 5, "the rest": 5}, "shares_of_the_highest_filled_state_percent": {"Eu 4f": 97, "Se 4p": 2, "Sc 3d": 1}, "shares_of_the_lowest_empty_state_percent": {"Sc 3d": 44, "Eu 4f": 32, "Eu 5d": 16, "Se 4p": 3, "the rest": 5}}, "structure": {"cell": {"a": 12.142, "b": 3.938, "c": 14.238}, "sites": [["Eu", "4c", 0.2385, 0.25, 0.1688], ["Sc", "4c", 0.0565, 0.25, 0.3889], ["Sc", "4c", 0.0834, 0.25, 0.9037], ["Se", "4c", 0.0916, 0.25, 0.5747], ["Se", "4c", 0.2973, 0.25, 0.8366], ["Se", "4c", 0.3749, 0.25, 0.5308], ["Se", "4c", 0.4696, 0.25, 0.2851]], "relaxed_in": "r²SCAN", "starting_structure": "a calculated one from the Materials Project"}, "ground_state": {"method": "r²SCAN", "program": "our DFT code", "energy_above_hull_meV_per_atom": 0, "magnetic_order": "antiferromagnetic", "kind_of_order_is_decided_in_this_method": false}, "notes_on_the_results": {"notes": ["Part of Eu 5d lies far down, among the s bands, which pull its lower mark down to −13.5 eV, and can pull its centre too, which comes out at −5.32 eV, so neither is given as a value.", "Part of Sc 3d lies far down, among the s bands, which pull its lower mark down to −9.2 eV, and can pull its centre too, which comes out at −3.58 eV, so neither is given as a value.", "Energies are from the valence-band top, and states are counted down to −12 eV, or −17 for Eu 5d, Sc 3d and Se 4p. A shell may have gaps between its marks, so its centre is a mean and needn't be a level. Weight in a distant band can pull a mark far out, and the centre too.", "The remaining notes are on the crystal's structure and ground state.", "The magnetic order is undecided, since the lowest states are too close to rank with confidence."]}, "run_times": {"this_property": ["Our DFT code, r²SCAN single point with density of states (28 atoms, 72 k-points, 280-point k-mesh for the density of states, spin-polarised): 10 min on 16 vCPUs (AMD EPYC)."]}}